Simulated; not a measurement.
{"formula": "Ne", "space_group": "Fm-3m", "property": "spin–orbit splittings at the band edges", "method": {"name": "r²SCAN with spin–orbit coupling", "program": "dft", "known_error": "In our tests on 11 semiconductors with no atom heavier than tellurium, r²SCAN's split-off energies were typically 5% under the measured ones (in Carrier and Wei, arXiv:cond-mat/0403409), while its gaps are usually too narrow, and its spin splittings have had only one test against measurement (Sakano et al., arXiv:1205.3005)."}, "notes": ["The bands, and so the gap, were made self-consistent with spin–orbit coupling, with no atom moved.", "The crystal has an inversion, which with time reversal keeps every level twofold, so no band's spins are split.", "The remaining notes are on the crystal's structure and ground state.", "In a crystal of molecules, the gap in r²SCAN+rVV10 was typically 35 to 45% narrower than by G₀W₀ in our tests."], "caution": "The crystal's structure or ground state is in some doubt; see the notes after the results.", "values": {"r²SCAN_gap_without_the_coupling_eV": 13.35, "r²SCAN_gap_with_the_coupling_eV": 13.31, "valence_top_at": "Γ", "conduction_bottom_at": "Γ", "valence_split_off_energy_eV": 0.11, "valence_spin_splitting_meV": 0, "valence_spin_splitting_coefficient_α_eV_Å": 0, "conduction_spin_splitting_meV": 0, "conduction_spin_splitting_coefficient_α_eV_Å": 0}, "structure": {"cell": {"a": 4.025}, "sites": [["Ne", "4a", 0, 0, 0]], "relaxed_in": "r²SCAN+rVV10", "starting_structure": "a measured one from the Crystallography Open Database"}, "measured": ["The measured band gap is 21.58 eV, at an unstated temperature, by optical transmission, on a film, taken here to be of the form with space group Fm-3m (quoted by Galamić-Mulaomerović and Patterson, arXiv:cond-mat/0412584, 2004).", "A measured gap includes the effects of vibrations and of spin–orbit coupling, which usually narrow it, and an optical one is lower again by the exciton's binding. Where the gap is indirect, a value that isn't said to be direct or indirect may be the lowest direct gap."], "ground_state": {"method": "r²SCAN+rVV10", "program": "dft", "energy_above_hull_meV_per_atom": 0, "magnetic_order": "none"}, "notes_on_the_results": {"notes": ["Without the coupling, the valence edge at Γ is a threefold level. With it, the edge there is fourfold, counting spins, and a twofold level lies 110 meV lower, which is the split-off energy.", "Without the coupling, the conduction edge isn't a threefold level that lies clear of the other bands, so it gets no split-off energy.", "The remaining notes are on the crystal's structure and ground state.", "Its volume ends 26% smaller and its cell's a ends 10% shorter than in the measured structure from which it began. The calculation leaves out thermal and zero-point expansion."]}, "run_times": {"this_property": ["r²SCAN single point, 2 runs (1 atom): 4 s (8×8×8 k-mesh) and 4 s (13×13×13 k-mesh) on 4 vCPUs (AMD EPYC).", "r²SCAN single point with band energies, 2 runs (1 atom, 8×8×8 k-mesh): 4 s (bands at 132 k-points) and 5 s (bands at 2 k-points) on 4 vCPUs (AMD EPYC).", "r²SCAN+SOC single point with band energies (1 atom, 8×8×8 k-mesh, with a search for the band edges over many further k-points): 4 s on 4 vCPUs (AMD EPYC).", "Together these used 84 vCPU-seconds."]}}